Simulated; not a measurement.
{"formula": "La3Ni2Si2", "space_group": "Immm", "property": "optical response and colour of a metal", "method": {"name": "r²SCAN", "program": "dft", "known_error": "In our tests on 21 metals, its reflectance near 633 nm missed the measured one by 4 percentage points in the median, but by 19 to 28 in copper, TiN and AuAl₂, and in an earlier test by 38 in VN."}, "notes": ["The spectrum is that of independent particles, without local fields or spin–orbit coupling. The free electrons' damping isn't calculated, but taken as 0.1 eV. The transitions between bands are smeared by 0.1 eV, and their lifetimes, which would smooth peaks and dips, are left out.", "A reflectance is a flat surface's at normal incidence, and the colour is that of its mirror reflection in daylight. They and ε are means over polarisations. The film is free-standing and has that mean ε, and the sunlight is AM1.5G. The sphere is far smaller than the wavelength, and a value for a range is a mean over photon energy.", "r²SCAN misplaces the f levels of La, so the transitions from or to them are unreliable.", "The lowest plasmon is taken as the first energy at which ε₁ rises through zero with an ε₂ under 2, or under 5 if that zero is sharp. The strongest peak of energy loss can lie far higher. Over 8 eV ε₁ often grazes zero, so the plasmon can be many eV wide, and another zero could have counted. Its energy hasn't been tested against measurement."], "values": {"unscreened_plasma_energy_of_free_electrons_eV": 2.37, "least_unscreened_plasma_energy_over_polarisations_eV": 1.71, "polarisation_of_plasmon_and_onset": "along a", "lowest_plasmon_eV": 13.02, "interband_onset_eV": null, "reflectance_percent": {"450 nm": 49, "550 nm": 49, "633 nm": 52, "650 nm": 52}, "permittivity_at_633_nm": {"ε1": -0.32, "ε2": 17}, "interband_ε2": {"0.5 eV": 59, "0.75 eV": 43, "1 eV": 34, "1.25 eV": 28, "1.5 eV": 22, "2 eV": 17, "3 eV": 10, "5 eV": 7.2}, "plasmonic_quality_−ε1/ε2_at_633_nm": 0.02, "colour_CIELAB": {"L*": 76, "a*": 1, "b*": 1, "C*": 2}, "sunlight_absorbed_by_an_opaque_piece_percent": 45, "daylight_through_a_10_nm_film_percent": 29, "width_of_hyperbolic_range_eV": 0.0, "absorption_of_a_small_sphere_in_water_um2_per_um3": {"400 to 700 nm": 19, "700 to 1350 nm": 5.9}, "mean_interband_ε2_from_800_to_2500_nm": 35}, "structure": {"cell": {"a": 4.203, "b": 4.391, "c": 17.53}, "sites": [["La", "2a", 0, 0, 0], ["La", "4j", 0.5, 0, 0.1793], ["Ni", "4i", 0, 0, 0.4306], ["Si", "4j", 0.5, 0, 0.368]], "relaxed_in": "r²SCAN", "starting_structure": "a guess, made by putting other elements into another crystal's structure, and relaxing or resizing it with learned potentials"}, "ground_state": {"method": "r²SCAN", "program": "dft", "energy_above_hull_meV_per_atom": 48, "magnetic_order": "none"}, "notes_on_the_results": {"notes": ["The free electrons' plasma energy is 2.37 eV (3.1 along a, 1.7 along b and 2.0 along c). The plasmon is given for light polarised along a, where the crystal conducts best. That polarisation's ε₁ first rises through zero at 1.54 eV, but with an ε₂ of 16 that is too damped to count as a plasmon. The lowest zero that is sharp, or has little loss, is the plasmon at 13.02 eV.", "For light polarised along a, the ε₂ of the transitions between bands is already over 1 at 0.3 eV, the lowest energy that is looked at, so no onset is given. A clear window, in which it stays under 1 just above the plasmon, is looked for only where the plasmon lies under 5 eV.", "At 633 nm, by axis, ε is −2.4 + 14i along a, 1.7 + 18i along b and −0.28 + 19i along c. Depending on the polarisation, it reflects 52% along a, 50% along b and 53% along c, a contrast of 3 points.", "The absorption of a small sphere of it in water has no strong, clear peak between 0.5 and 5 eV, but rises to 71 μm² per μm³ by 5 eV. The sphere's plasmon needs ε₁ near −3.5 and a small ε₂.", "From 0.3 eV, the lowest energy that is looked at, to 2.09 eV, ε₁ is negative for one polarisation and positive for another, and that is the widest of several such stretches. But to count as hyperbolic it has to be larger in size than ε₂ in both, and no such range is 0.05 eV wide. Within that stretch it comes nearest at 0.36 eV, where ε is −58 + 118i along a, 33 + 66i along b and 23 + 63i along c."]}, "run_times": {"this_property": ["r²SCAN single point with independent-particle optics (7 atoms, 392 k-points, 196-point k-mesh for the optics, 131 bands, k·p interpolation between the k-points): 1.9 min on 4 vCPUs (Intel Xeon)."]}}